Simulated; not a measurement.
{"formula": "Au4SnGe2", "space_group": "C2/m", "property": "plasma frequency and Fermi velocity", "method": {"name": "r²SCAN", "program": "The DFT code and BoltzTraP2 26.3.1", "known_error": "In our tests on 28 metals, its plasma frequencies missed the measured ones by 13% in the median and were mostly too high, most of all in the magnets Fe and FeSn, at 1.7 and 2.6 times the measured."}, "notes": ["BoltzTraP2 interpolated the bands from 9451 irreducible k-points. The sums over the Fermi surface are at 300 K, without spin–orbit coupling. The plasma frequency is Drude's, unscreened. All electrons are taken to have one mean free path λ, which isn't calculated. Correlations that make electrons heavier are left out."], "structure": {"cell": {"a": 13.527, "b": 3.968, "c": 11.153, "beta": 104.08}, "sites": [["Au", "2a", 0, 0, 0], ["Au", "2d", 0, 0.5, 0.5], ["Au", "4i", 0.1238, 0, 0.8177], ["Au", "4i", 0.2238, 0, 0.0776], ["Au", "4i", 0.3398, 0, 0.6357], ["Sn", "4i", 0.3003, 0, 0.3408], ["Ge", "4i", 0.0285, 0, 0.355], ["Ge", "4i", 0.3885, 0, 0.8759]], "relaxed_in": "r²SCAN", "starting_structure": "a calculated one from the Alexandria database"}, "values": {"plasma_frequency_eV": 4.62, "rms_fermi_velocity_1e5_m_per_s": 7.04, "resistivity_times_mean_free_path_1e-16_ohm_m2": 17.6, "lowest_plasma_frequency_eV": 3.35, "highest_plasma_frequency_eV": 6.1, "resistivity_times_mean_free_path_along_best_axis_1e-16_ohm_m2": 11.0, "resistivity_times_mean_free_path_along_worst_axis_1e-16_ohm_m2": 29.6}, "ground_state": {"method": "r²SCAN", "program": "dft", "energy_above_hull_meV_per_atom": 93, "magnetic_order": "none"}, "notes_on_the_results": {"notes": ["The plasma frequency is 6.10 eV along b, 3.94 at 10° from the normal to the bc plane and 3.35 at 10° from c, with a root mean square of 4.62. On their own k-mesh, these sums have 0.34 states per eV and atom at the Fermi level.", "The resistivity times λ is 11.0 × 10⁻¹⁶ Ω m² along b, 21.7 at 11° from the normal to the bc plane and 29.6 at 11° from c, with a harmonic mean of 17.6.", "The remaining notes are on the crystal's structure and ground state.", "The crystal's relaxation began in space group P-1 with 14 atoms in the primitive cell, and ended within 0.03 Å of the higher symmetry of space group C2/m."]}, "run_times": {"this_property": ["r²SCAN single point with band energies, 24 runs (14 atoms, 180 k-points): from 33 s (bands at 808 k-points) to 1.9 min (bands at 788 k-points) on 16 vCPUs, summing to 32 min.", "BoltzTraP2, band interpolation and Boltzmann transport, 3 runs (14 atoms, 9 bands): from 6 s (146 irreducible k-points) to 11 s (1,093 irreducible k-points) on 4 vCPUs (Intel Xeon), summing to 24 s.", "BoltzTraP2, band interpolation and Boltzmann transport, 2 runs (14 atoms, 9 bands): 25 s (3,231 irreducible k-points) and 3.6 min (9,451 irreducible k-points) on 32 vCPUs (AMD EPYC).", "Together these used 11 vCPU-hours."]}}